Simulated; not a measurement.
{"formula": "Na3Sr3GaAs4", "space_group": "P6_3mc", "property": "orbital make-up of the electronic states", "method": {"name": "r²SCAN+rVV10, with Löwdin's projections of the states", "program": "our DFT code", "known_error": "In our tests on 61 crystals, our DFT code and VASP agreed within 0.05 eV on a centre and 1 point on a share nine times in ten, but another choice of orbitals often changes a share by 10 to 60% of itself, and typically moves a centre by 0.1 eV, or by 0.3 for an early metal's d and 0.7 for a metal's p."}, "notes": ["Our DFT code projects the states on free atoms' orbitals, made orthogonal by Löwdin's method, and our own script averages over energy, so counts and shares are approximate.", "A shell's centre is the mean energy of the middle 80% of its filled states, over all its element's atoms, and its marks are the means around their 10% and 90% points. Its count includes its share of the bonds, so a formally empty shell has one too.", "Energies are from the valence-band top, and states are counted down to −17 eV. A shell may have gaps between its marks, so its centre is a mean and needn't be a level. Weight in a distant band can pull a mark far out, and the centre too.", "The shares of the highest filled and the lowest empty state are means over any states that are degenerate with them. Those within 0.3 eV can differ, since a flatter band nearby can outweigh that state.", "The empty d shell of Sr is projected on for the shares, and not for the counts.", "The d shell of Sr is wide enough to take in part of the neighbours' states, so its weight in the filled states can be too high."], "caution": "Some of these results are doubtful; see the notes after them.", "structure": {"cell": {"a": 9.558, "c": 7.522}, "sites": [["Na", "6c", 0.1354, 0.8646, 0], ["Sr", "6c", 0.4782, 0.5218, 0.3306], ["Ga", "2b", "1/3", "2/3", 0.7042], ["As", "2b", "1/3", "2/3", 0.0473], ["As", "6c", 0.1887, 0.8113, 0.6098]], "relaxed_in": "r²SCAN+rVV10", "starting_structure": "a measured one from the Crystallography Open Database"}, "values": {"filled_shells": {"Ga 4s": {"electrons_per_atom": 1.1, "centre_eV": -6.98, "lower_mark_eV": -10.8, "upper_mark_eV": -5.3}, "Ga 4p": {"electrons_per_atom": 2.1, "centre_eV": null, "lower_mark_eV": null, "upper_mark_eV": -1.8}, "As 4s": {"electrons_per_atom": 1.7, "centre_eV": -9.8, "lower_mark_eV": -10.7, "upper_mark_eV": -7.2}, "As 4p": {"electrons_per_atom": 4.6, "centre_eV": -1.5, "lower_mark_eV": -3.3, "upper_mark_eV": -0.5}}, "shares_within_0.3_eV_of_the_valence_band_top_percent": {"As 4p": 89, "Sr 4d": 7, "As 4s": 1, "the rest": 3}, "shares_within_0.3_eV_of_the_conduction_band_bottom_percent": {"As 4p": 17, "Sr 4d": 16, "As 4s": 10, "Ga 4s": 10, "Ga 4p": 3, "the rest": 43}, "shares_of_the_highest_filled_state_percent": {"As 4p": 93, "Sr 4d": 3, "As 4s": 1, "the rest": 2}, "shares_of_the_lowest_empty_state_percent": {"As 4s": 15, "Sr 4d": 13, "Ga 4s": 10, "As 4p": 10, "Ga 4p": 3, "the rest": 49}}, "ground_state": {"method": "r²SCAN+rVV10", "program": "our DFT code", "energy_above_hull_meV_per_atom": 0, "magnetic_order": "none"}, "notes_on_the_results": {"notes": ["Part of Ga 4p lies far down, among the s bands, which pull its lower mark down to −9.7 eV, and can pull its centre too, which comes out at −4.57 eV, so neither is given as a value.", "The rest of the states lies in shells that aren't named, such as most elements' outer s, or in no orbital, as between the atoms. At the conduction-band bottom it is so large that the named shells are a poor description. Most metals' empty p shells aren't projected on, so their neighbours' counts and shares take in part of that weight.", "The remaining notes are on the crystal's structure and ground state.", "At its size, the gap in r²SCAN+rVV10 is typically 20 to 40% too narrow, by our tests, and can be under half the real one."]}, "run_times": {"this_property": ["Our DFT code, r²SCAN+rVV10 single point with density of states, 2 runs (22 atoms, 4×4×4 k-mesh, 392-point k-mesh for the density of states): 85 s to 1.8 min each on 16 vCPUs (AMD EPYC).", "Of these, the runs added for the analysis of the shells (methods run: r²SCAN+rVV10) used 23 vCPU-minutes.", "Of these, the runs added for the analysis of the band edges (methods run: r²SCAN+rVV10) used 29 vCPU-minutes.", "A calculation may also rest on runs that weren't added for it."]}}